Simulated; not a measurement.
{"series": "on α-cristobalite SiO₂(101) with 4.9 single silanols per nm²: first BL₃ binds at O–H and loses L as HL; and in this step NH₃ replaces the grafted group's L with NH₂, releasing HL", "what_changes": "the ligand L", "about": "These values are gathered from the members' own records, and the series may have further members that aren't given here. A pair of members is compared in the methods that have both. The methods disagree on it if two put it in opposite orders, each by more than any stated margin, and it's otherwise too close to tell if one is within that margin. Signs are counted likewise. A percentage is null where the mean size is within the margin. Agreement between methods doesn't show that they're right.", "quantities": [{"quantity": "the barrier from the lowest earlier minimum on the surface to the saddle, in eV", "methods_and_checks": [{"for": ["Br", "Et", "H", "Me"], "about": "Plane-wave PAW DFT on slabs in VASP 6.6.1, with no zero-point terms. A learned potential proposed the structures, r²SCAN+rVV10 converged them, and any other method is a single point on those. This sort of step missed our check against measurements. Against 4 measured apparent activation energies, of silanes with silica's OH and of water with Al–CH₃, with zero-point terms added, r²SCAN+rVV10 was off by 0.27 eV on average (31% of their mean size), and too low in 2. On the same structures the error was 0.26 eV (30%) in HSE06-D3(BJ), 0.28 eV (33%) in rev-vdW-DF2, 0.48 eV (56%) in RPBE. Of 5 differences over 0.3 eV between those cases, r²SCAN+rVV10 had the right sign in 3, and was off by 0.45 eV (55%) on average. One reference was measured in supercritical CO₂, and one is our slope through two measured rates. No barrier of a metal precursor, or on a nitride, was checked. As a rough test of energies, one molecule's ligand exchanges in r²SCAN+rVV10 released this share of a whole cycle's measured heat, which includes the film's condensation: 72% for Al₂O₃. These checks, and any counts of repeated searches, are from calculations in our DFT code, another code. On our DFT code's structures for 81 cases, VASP's barriers and energies differed from that code's by a mean 0.016 eV in r²SCAN+rVV10 (1.4% of their mean size), by 0.009 eV or less in HSE06-D3(BJ) and RPBE (under 1%), and by 0.031 eV in rev-vdW-DF2 (3%). In the 38 quickest of 64 cases that were repeated whole, r²SCAN+rVV10's values differed by a median 0.013 eV (1%). But three of those searches ended with another path or site, and had values up to fourfold, or 1.5 eV, apart. RPBE has no dispersion term, so can put a state that dispersion binds, as it does a large adsorbed molecule, far too high. The methods' agreement is therefore also counted without it. A value “on a cluster” is a hybrid's on the slab, corrected to the named method on a cluster that is cut from it, and so isn't independent of that hybrid's."}, {"for": ["NMe₂"], "about": "Plane-wave PAW DFT on slabs in VASP 6.6.1, with no zero-point terms. A learned potential proposed the structures, r²SCAN+rVV10 converged them, and any other method is a single point on those. This sort of step missed our check against measurements. Against 4 measured apparent activation energies, of silanes with silica's OH and of water with Al–CH₃, with zero-point terms added, r²SCAN+rVV10 was off by 0.27 eV on average (31% of their mean size), and too low in 2. On the same structures the error was 0.26 eV (30%) in HSE06-D3(BJ), 0.28 eV (33%) in rev-vdW-DF2, 0.48 eV (56%) in RPBE. Of 5 differences over 0.3 eV between those cases, r²SCAN+rVV10 had the right sign in 3, and was off by 0.45 eV (55%) on average. One reference was measured in supercritical CO₂, and one is our slope through two measured rates. No barrier of a metal precursor, or on a nitride, was checked. As a rough test of energies, one molecule's ligand exchanges in r²SCAN+rVV10 released this share of a whole cycle's measured heat, which includes the film's condensation: 72% for Al₂O₃. These checks, and any counts of repeated searches, are from calculations in our DFT code, another code. On our DFT code's structures for 81 cases, VASP's barriers and energies differed from that code's by a mean 0.016 eV in r²SCAN+rVV10 (1.4% of their mean size), by 0.009 eV or less in HSE06-D3(BJ) and RPBE (under 1%), and by 0.031 eV in rev-vdW-DF2 (3%). In the 38 quickest of 64 cases that were repeated whole, r²SCAN+rVV10's values differed by a median 0.013 eV (1%). But three of those searches ended with another path or site, and had values up to fourfold, or 1.5 eV, apart. RPBE has no dispersion term, so can put a state that dispersion binds, as it does a large adsorbed molecule, far too high. The methods' agreement is therefore also counted without it."}], "members": [{"member": "Br", "r²SCAN+rVV10": 0.97, "CCSD(T) on a cluster": 1.21, "HSE06-D3(BJ)": 1.04, "rev-vdW-DF2": 0.94, "RPBE": 0.82, "ωB97M-V on a cluster": 1.17}, {"member": "Et", "r²SCAN+rVV10": 1.47, "CCSD(T) on a cluster": 1.77, "HSE06-D3(BJ)": 1.53, "rev-vdW-DF2": 1.41, "RPBE": 1.54, "ωB97M-V on a cluster": 1.65}, {"member": "H", "r²SCAN+rVV10": 1.05, "CCSD(T) on a cluster": 1.34, "HSE06-D3(BJ)": 1.17, "rev-vdW-DF2": 0.98, "RPBE": 1.16, "ωB97M-V on a cluster": 1.29}, {"member": "Me", "r²SCAN+rVV10": 1.56, "CCSD(T) on a cluster": 1.87, "HSE06-D3(BJ)": 1.65, "rev-vdW-DF2": 1.48, "RPBE": 1.61, "ωB97M-V on a cluster": 1.77}, {"member": "NMe₂", "note": "Its value was withheld."}], "agreement": {"margin": 0.03, "all methods but CCSD(T) on a cluster and RPBE and ωB97M-V on a cluster": {"on_each_member's_sign": {"agree": 4, "disagree": 0}, "on_each_pair's_order": {"agree": 6, "disagree": 0}}, "all methods": {"on_each_member's_sign": {"agree": 4, "disagree": 0}, "on_each_pair's_order": {"agree": 6, "disagree": 0}}, "HSE06-D3(BJ) against r²SCAN+rVV10": {"on_each_member's_sign": {"agree": 4, "disagree": 0}, "on_each_pair's_order": {"agree": 6, "disagree": 0}, "mean_difference": 0.085, "mean_absolute_difference_as_percent_of_the_mean_size": 6.7, "mean_absolute_difference_in_changes_between_members_as_percent_of_their_mean_size": 9.1}, "rev-vdW-DF2 against r²SCAN+rVV10": {"on_each_member's_sign": {"agree": 4, "disagree": 0}, "on_each_pair's_order": {"agree": 6, "disagree": 0}, "mean_difference": -0.06, "mean_absolute_difference_as_percent_of_the_mean_size": 4.8, "mean_absolute_difference_in_changes_between_members_as_percent_of_their_mean_size": 7.3}, "CCSD(T) on a cluster against r²SCAN+rVV10": {"on_each_member's_sign": {"agree": 4, "disagree": 0}, "on_each_pair's_order": {"agree": 6, "disagree": 0}, "mean_difference": 0.285, "mean_absolute_difference_as_percent_of_the_mean_size": 22.6, "mean_absolute_difference_in_changes_between_members_as_percent_of_their_mean_size": 10.0}, "RPBE against r²SCAN+rVV10": {"on_each_member's_sign": {"agree": 4, "disagree": 0}, "on_each_pair's_order": {"agree": 6, "disagree": 0}, "mean_difference": 0.02, "mean_absolute_difference_as_percent_of_the_mean_size": 7.5, "mean_absolute_difference_in_changes_between_members_as_percent_of_their_mean_size": 36.5}, "ωB97M-V on a cluster against r²SCAN+rVV10": {"on_each_member's_sign": {"agree": 4, "disagree": 0}, "on_each_pair's_order": {"agree": 6, "disagree": 0}, "mean_difference": 0.207, "mean_absolute_difference_as_percent_of_the_mean_size": 16.4, "mean_absolute_difference_in_changes_between_members_as_percent_of_their_mean_size": 8.7}}}, {"quantity": "the largest rise on the whole way from the reactants to the products, any desorption included, in eV", "methods_and_checks": [{"for": ["Br", "Et", "H", "Me"], "about": "Plane-wave PAW DFT on slabs in VASP 6.6.1, with no zero-point terms. A learned potential proposed the structures, r²SCAN+rVV10 converged them, and any other method is a single point on those. This sort of step missed our check against measurements. Against 4 measured apparent activation energies, of silanes with silica's OH and of water with Al–CH₃, with zero-point terms added, r²SCAN+rVV10 was off by 0.27 eV on average (31% of their mean size), and too low in 2. On the same structures the error was 0.26 eV (30%) in HSE06-D3(BJ), 0.28 eV (33%) in rev-vdW-DF2, 0.48 eV (56%) in RPBE. Of 5 differences over 0.3 eV between those cases, r²SCAN+rVV10 had the right sign in 3, and was off by 0.45 eV (55%) on average. One reference was measured in supercritical CO₂, and one is our slope through two measured rates. No barrier of a metal precursor, or on a nitride, was checked. As a rough test of energies, one molecule's ligand exchanges in r²SCAN+rVV10 released this share of a whole cycle's measured heat, which includes the film's condensation: 72% for Al₂O₃. These checks, and any counts of repeated searches, are from calculations in our DFT code, another code. On our DFT code's structures for 81 cases, VASP's barriers and energies differed from that code's by a mean 0.016 eV in r²SCAN+rVV10 (1.4% of their mean size), by 0.009 eV or less in HSE06-D3(BJ) and RPBE (under 1%), and by 0.031 eV in rev-vdW-DF2 (3%). In the 38 quickest of 64 cases that were repeated whole, r²SCAN+rVV10's values differed by a median 0.013 eV (1%). But three of those searches ended with another path or site, and had values up to fourfold, or 1.5 eV, apart. RPBE has no dispersion term, so can put a state that dispersion binds, as it does a large adsorbed molecule, far too high. The methods' agreement is therefore also counted without it. A value “on a cluster” is a hybrid's on the slab, corrected to the named method on a cluster that is cut from it, and so isn't independent of that hybrid's."}, {"for": ["NMe₂"], "about": "Plane-wave PAW DFT on slabs in VASP 6.6.1, with no zero-point terms. A learned potential proposed the structures, r²SCAN+rVV10 converged them, and any other method is a single point on those. This sort of step missed our check against measurements. Against 4 measured apparent activation energies, of silanes with silica's OH and of water with Al–CH₃, with zero-point terms added, r²SCAN+rVV10 was off by 0.27 eV on average (31% of their mean size), and too low in 2. On the same structures the error was 0.26 eV (30%) in HSE06-D3(BJ), 0.28 eV (33%) in rev-vdW-DF2, 0.48 eV (56%) in RPBE. Of 5 differences over 0.3 eV between those cases, r²SCAN+rVV10 had the right sign in 3, and was off by 0.45 eV (55%) on average. One reference was measured in supercritical CO₂, and one is our slope through two measured rates. No barrier of a metal precursor, or on a nitride, was checked. As a rough test of energies, one molecule's ligand exchanges in r²SCAN+rVV10 released this share of a whole cycle's measured heat, which includes the film's condensation: 72% for Al₂O₃. These checks, and any counts of repeated searches, are from calculations in our DFT code, another code. On our DFT code's structures for 81 cases, VASP's barriers and energies differed from that code's by a mean 0.016 eV in r²SCAN+rVV10 (1.4% of their mean size), by 0.009 eV or less in HSE06-D3(BJ) and RPBE (under 1%), and by 0.031 eV in rev-vdW-DF2 (3%). In the 38 quickest of 64 cases that were repeated whole, r²SCAN+rVV10's values differed by a median 0.013 eV (1%). But three of those searches ended with another path or site, and had values up to fourfold, or 1.5 eV, apart. RPBE has no dispersion term, so can put a state that dispersion binds, as it does a large adsorbed molecule, far too high. The methods' agreement is therefore also counted without it."}], "members": [{"member": "Br", "r²SCAN+rVV10": 1.14, "CCSD(T) on a cluster": 1.21, "HSE06-D3(BJ)": 1.19, "rev-vdW-DF2": 1.08, "RPBE": 0.82, "ωB97M-V on a cluster": 1.17}, {"member": "Et", "r²SCAN+rVV10": 1.47, "CCSD(T) on a cluster": 1.77, "HSE06-D3(BJ)": 1.53, "rev-vdW-DF2": 1.41, "RPBE": 1.54, "ωB97M-V on a cluster": 1.65}, {"member": "H", "r²SCAN+rVV10": 1.05, "CCSD(T) on a cluster": 1.34, "HSE06-D3(BJ)": 1.17, "rev-vdW-DF2": 0.98, "RPBE": 1.16, "ωB97M-V on a cluster": 1.29}, {"member": "Me", "r²SCAN+rVV10": 1.56, "CCSD(T) on a cluster": 1.87, "HSE06-D3(BJ)": 1.65, "rev-vdW-DF2": 1.48, "RPBE": 1.61, "ωB97M-V on a cluster": 1.77}, {"member": "NMe₂", "note": "Its value was withheld."}], "agreement": {"margin": 0.03, "all methods but CCSD(T) on a cluster and RPBE and ωB97M-V on a cluster": {"on_each_member's_sign": {"agree": 4, "disagree": 0}, "on_each_pair's_order": {"agree": 5, "disagree": 0, "too_close_to_tell": 1}}, "all methods": {"on_each_member's_sign": {"agree": 4, "disagree": 0}, "on_each_pair's_order": {"agree": 5, "disagree": 1}}, "HSE06-D3(BJ) against r²SCAN+rVV10": {"on_each_member's_sign": {"agree": 4, "disagree": 0}, "on_each_pair's_order": {"agree": 5, "disagree": 0, "too_close_to_tell": 1}, "mean_difference": 0.08, "mean_absolute_difference_as_percent_of_the_mean_size": 6.1, "mean_absolute_difference_in_changes_between_members_as_percent_of_their_mean_size": 12.9}, "rev-vdW-DF2 against r²SCAN+rVV10": {"on_each_member's_sign": {"agree": 4, "disagree": 0}, "on_each_pair's_order": {"agree": 6, "disagree": 0}, "mean_difference": -0.0675, "mean_absolute_difference_as_percent_of_the_mean_size": 5.2, "mean_absolute_difference_in_changes_between_members_as_percent_of_their_mean_size": 3.8}, "CCSD(T) on a cluster against r²SCAN+rVV10": {"on_each_member's_sign": {"agree": 4, "disagree": 0}, "on_each_pair's_order": {"agree": 5, "disagree": 1}, "mean_difference": 0.243, "mean_absolute_difference_as_percent_of_the_mean_size": 18.6, "mean_absolute_difference_in_changes_between_members_as_percent_of_their_mean_size": 39.2}, "RPBE against r²SCAN+rVV10": {"on_each_member's_sign": {"agree": 4, "disagree": 0}, "on_each_pair's_order": {"agree": 5, "disagree": 1}, "mean_difference": -0.0225, "mean_absolute_difference_as_percent_of_the_mean_size": 10.5, "mean_absolute_difference_in_changes_between_members_as_percent_of_their_mean_size": 70.4}, "ωB97M-V on a cluster against r²SCAN+rVV10": {"on_each_member's_sign": {"agree": 4, "disagree": 0}, "on_each_pair's_order": {"agree": 5, "disagree": 1}, "mean_difference": 0.165, "mean_absolute_difference_as_percent_of_the_mean_size": 12.6, "mean_absolute_difference_in_changes_between_members_as_percent_of_their_mean_size": 35.5}}}, {"quantity": "the saddle's energy from the gas, in eV", "methods_and_checks": [{"for": ["Br", "Et", "H", "Me"], "about": "Plane-wave PAW DFT on slabs in VASP 6.6.1, with no zero-point terms. A learned potential proposed the structures, r²SCAN+rVV10 converged them, and any other method is a single point on those. This sort of step missed our check against measurements. Against 4 measured apparent activation energies, of silanes with silica's OH and of water with Al–CH₃, with zero-point terms added, r²SCAN+rVV10 was off by 0.27 eV on average (31% of their mean size), and too low in 2. On the same structures the error was 0.26 eV (30%) in HSE06-D3(BJ), 0.28 eV (33%) in rev-vdW-DF2, 0.48 eV (56%) in RPBE. Of 5 differences over 0.3 eV between those cases, r²SCAN+rVV10 had the right sign in 3, and was off by 0.45 eV (55%) on average. One reference was measured in supercritical CO₂, and one is our slope through two measured rates. No barrier of a metal precursor, or on a nitride, was checked. As a rough test of energies, one molecule's ligand exchanges in r²SCAN+rVV10 released this share of a whole cycle's measured heat, which includes the film's condensation: 72% for Al₂O₃. These checks, and any counts of repeated searches, are from calculations in our DFT code, another code. On our DFT code's structures for 81 cases, VASP's barriers and energies differed from that code's by a mean 0.016 eV in r²SCAN+rVV10 (1.4% of their mean size), by 0.009 eV or less in HSE06-D3(BJ) and RPBE (under 1%), and by 0.031 eV in rev-vdW-DF2 (3%). In the 38 quickest of 64 cases that were repeated whole, r²SCAN+rVV10's values differed by a median 0.013 eV (1%). But three of those searches ended with another path or site, and had values up to fourfold, or 1.5 eV, apart. RPBE has no dispersion term, so can put a state that dispersion binds, as it does a large adsorbed molecule, far too high. The methods' agreement is therefore also counted without it. A value “on a cluster” is a hybrid's on the slab, corrected to the named method on a cluster that is cut from it, and so isn't independent of that hybrid's."}, {"for": ["NMe₂"], "about": "Plane-wave PAW DFT on slabs in VASP 6.6.1, with no zero-point terms. A learned potential proposed the structures, r²SCAN+rVV10 converged them, and any other method is a single point on those. This sort of step missed our check against measurements. Against 4 measured apparent activation energies, of silanes with silica's OH and of water with Al–CH₃, with zero-point terms added, r²SCAN+rVV10 was off by 0.27 eV on average (31% of their mean size), and too low in 2. On the same structures the error was 0.26 eV (30%) in HSE06-D3(BJ), 0.28 eV (33%) in rev-vdW-DF2, 0.48 eV (56%) in RPBE. Of 5 differences over 0.3 eV between those cases, r²SCAN+rVV10 had the right sign in 3, and was off by 0.45 eV (55%) on average. One reference was measured in supercritical CO₂, and one is our slope through two measured rates. No barrier of a metal precursor, or on a nitride, was checked. As a rough test of energies, one molecule's ligand exchanges in r²SCAN+rVV10 released this share of a whole cycle's measured heat, which includes the film's condensation: 72% for Al₂O₃. These checks, and any counts of repeated searches, are from calculations in our DFT code, another code. On our DFT code's structures for 81 cases, VASP's barriers and energies differed from that code's by a mean 0.016 eV in r²SCAN+rVV10 (1.4% of their mean size), by 0.009 eV or less in HSE06-D3(BJ) and RPBE (under 1%), and by 0.031 eV in rev-vdW-DF2 (3%). In the 38 quickest of 64 cases that were repeated whole, r²SCAN+rVV10's values differed by a median 0.013 eV (1%). But three of those searches ended with another path or site, and had values up to fourfold, or 1.5 eV, apart. RPBE has no dispersion term, so can put a state that dispersion binds, as it does a large adsorbed molecule, far too high. The methods' agreement is therefore also counted without it."}], "members": [{"member": "Br", "r²SCAN+rVV10": -0.73, "CCSD(T) on a cluster": -0.44, "HSE06-D3(BJ)": -0.7, "rev-vdW-DF2": -0.67, "RPBE": -0.25, "ωB97M-V on a cluster": -0.51}, {"member": "Et", "r²SCAN+rVV10": 0.58, "CCSD(T) on a cluster": 0.88, "HSE06-D3(BJ)": 0.64, "rev-vdW-DF2": 0.54, "RPBE": 1.18, "ωB97M-V on a cluster": 0.8}, {"member": "H", "r²SCAN+rVV10": -0.29, "CCSD(T) on a cluster": 0.08, "HSE06-D3(BJ)": -0.22, "rev-vdW-DF2": -0.3, "RPBE": 0.27, "ωB97M-V on a cluster": -0.01}, {"member": "Me", "r²SCAN+rVV10": 0.58, "CCSD(T) on a cluster": 0.86, "HSE06-D3(BJ)": 0.62, "rev-vdW-DF2": 0.51, "RPBE": 1.1, "ωB97M-V on a cluster": 0.8}, {"member": "NMe₂", "note": "Its value was withheld."}], "agreement": {"margin": 0.03, "all methods but CCSD(T) on a cluster and RPBE and ωB97M-V on a cluster": {"on_each_member's_sign": {"agree": 4, "disagree": 0}, "on_each_pair's_order": {"agree": 5, "disagree": 0, "too_close_to_tell": 1}}, "all methods": {"on_each_member's_sign": {"agree": 3, "disagree": 1}, "on_each_pair's_order": {"agree": 5, "disagree": 0, "too_close_to_tell": 1}}, "HSE06-D3(BJ) against r²SCAN+rVV10": {"on_each_member's_sign": {"agree": 4, "disagree": 0}, "on_each_pair's_order": {"agree": 5, "disagree": 0, "too_close_to_tell": 1}, "mean_difference": 0.05, "mean_absolute_difference_as_percent_of_the_mean_size": 9.2, "mean_absolute_difference_in_changes_between_members_as_percent_of_their_mean_size": 2.9}, "rev-vdW-DF2 against r²SCAN+rVV10": {"on_each_member's_sign": {"agree": 4, "disagree": 0}, "on_each_pair's_order": {"agree": 5, "disagree": 0, "too_close_to_tell": 1}, "mean_difference": -0.015, "mean_absolute_difference_as_percent_of_the_mean_size": 8.3, "mean_absolute_difference_in_changes_between_members_as_percent_of_their_mean_size": 8.7}, "CCSD(T) on a cluster against r²SCAN+rVV10": {"on_each_member's_sign": {"agree": 3, "disagree": 1}, "on_each_pair's_order": {"agree": 5, "disagree": 0, "too_close_to_tell": 1}, "mean_difference": 0.31, "mean_absolute_difference_as_percent_of_the_mean_size": 56.9, "mean_absolute_difference_in_changes_between_members_as_percent_of_their_mean_size": 5.8}, "RPBE against r²SCAN+rVV10": {"on_each_member's_sign": {"agree": 3, "disagree": 1}, "on_each_pair's_order": {"agree": 5, "disagree": 0, "too_close_to_tell": 1}, "mean_difference": 0.54, "mean_absolute_difference_as_percent_of_the_mean_size": 99.1, "mean_absolute_difference_in_changes_between_members_as_percent_of_their_mean_size": 8.3}, "ωB97M-V on a cluster against r²SCAN+rVV10": {"on_each_member's_sign": {"agree": 3, "disagree": 0, "too_close_to_tell": 1}, "on_each_pair's_order": {"agree": 5, "disagree": 0, "too_close_to_tell": 1}, "mean_difference": 0.235, "mean_absolute_difference_as_percent_of_the_mean_size": 43.1, "mean_absolute_difference_in_changes_between_members_as_percent_of_their_mean_size": 3.8}}}, {"quantity": "the adsorption energy, in eV", "methods_and_checks": [{"for": ["Br", "Et", "H", "Me"], "about": "Plane-wave PAW DFT on slabs in VASP 6.6.1, with no zero-point terms. A learned potential proposed the structures, r²SCAN+rVV10 converged them, and any other method is a single point on those. This sort of step missed our check against measurements. Against 4 measured apparent activation energies, of silanes with silica's OH and of water with Al–CH₃, with zero-point terms added, r²SCAN+rVV10 was off by 0.27 eV on average (31% of their mean size), and too low in 2. On the same structures the error was 0.26 eV (30%) in HSE06-D3(BJ), 0.28 eV (33%) in rev-vdW-DF2, 0.48 eV (56%) in RPBE. Of 5 differences over 0.3 eV between those cases, r²SCAN+rVV10 had the right sign in 3, and was off by 0.45 eV (55%) on average. One reference was measured in supercritical CO₂, and one is our slope through two measured rates. No barrier of a metal precursor, or on a nitride, was checked. As a rough test of energies, one molecule's ligand exchanges in r²SCAN+rVV10 released this share of a whole cycle's measured heat, which includes the film's condensation: 72% for Al₂O₃. These checks, and any counts of repeated searches, are from calculations in our DFT code, another code. On our DFT code's structures for 81 cases, VASP's barriers and energies differed from that code's by a mean 0.016 eV in r²SCAN+rVV10 (1.4% of their mean size), by 0.009 eV or less in HSE06-D3(BJ) and RPBE (under 1%), and by 0.031 eV in rev-vdW-DF2 (3%). In the 38 quickest of 64 cases that were repeated whole, r²SCAN+rVV10's values differed by a median 0.013 eV (1%). But three of those searches ended with another path or site, and had values up to fourfold, or 1.5 eV, apart. RPBE has no dispersion term, so can put a state that dispersion binds, as it does a large adsorbed molecule, far too high. The methods' agreement is therefore also counted without it. A value “on a cluster” is a hybrid's on the slab, corrected to the named method on a cluster that is cut from it, and so isn't independent of that hybrid's."}, {"for": ["NMe₂"], "about": "Plane-wave PAW DFT on slabs in VASP 6.6.1, with no zero-point terms. A learned potential proposed the structures, r²SCAN+rVV10 converged them, and any other method is a single point on those. This sort of step missed our check against measurements. Against 4 measured apparent activation energies, of silanes with silica's OH and of water with Al–CH₃, with zero-point terms added, r²SCAN+rVV10 was off by 0.27 eV on average (31% of their mean size), and too low in 2. On the same structures the error was 0.26 eV (30%) in HSE06-D3(BJ), 0.28 eV (33%) in rev-vdW-DF2, 0.48 eV (56%) in RPBE. Of 5 differences over 0.3 eV between those cases, r²SCAN+rVV10 had the right sign in 3, and was off by 0.45 eV (55%) on average. One reference was measured in supercritical CO₂, and one is our slope through two measured rates. No barrier of a metal precursor, or on a nitride, was checked. As a rough test of energies, one molecule's ligand exchanges in r²SCAN+rVV10 released this share of a whole cycle's measured heat, which includes the film's condensation: 72% for Al₂O₃. These checks, and any counts of repeated searches, are from calculations in our DFT code, another code. On our DFT code's structures for 81 cases, VASP's barriers and energies differed from that code's by a mean 0.016 eV in r²SCAN+rVV10 (1.4% of their mean size), by 0.009 eV or less in HSE06-D3(BJ) and RPBE (under 1%), and by 0.031 eV in rev-vdW-DF2 (3%). In the 38 quickest of 64 cases that were repeated whole, r²SCAN+rVV10's values differed by a median 0.013 eV (1%). But three of those searches ended with another path or site, and had values up to fourfold, or 1.5 eV, apart. RPBE has no dispersion term, so can put a state that dispersion binds, as it does a large adsorbed molecule, far too high. The methods' agreement is therefore also counted without it."}], "members": [{"member": "Br", "r²SCAN+rVV10": -1.71, "CCSD(T) on a cluster": -1.66, "HSE06-D3(BJ)": -1.74, "rev-vdW-DF2": -1.61, "RPBE": -1.07, "ωB97M-V on a cluster": -1.68}, {"member": "Et", "r²SCAN+rVV10": -0.89, "CCSD(T) on a cluster": -0.89, "HSE06-D3(BJ)": -0.89, "rev-vdW-DF2": -0.87, "RPBE": -0.37, "ωB97M-V on a cluster": -0.85}, {"member": "H", "r²SCAN+rVV10": -1.34, "CCSD(T) on a cluster": -1.26, "HSE06-D3(BJ)": -1.39, "rev-vdW-DF2": -1.28, "RPBE": -0.89, "ωB97M-V on a cluster": -1.3}, {"member": "Me", "r²SCAN+rVV10": -0.98, "CCSD(T) on a cluster": -1.01, "HSE06-D3(BJ)": -1.03, "rev-vdW-DF2": -0.97, "RPBE": -0.52, "ωB97M-V on a cluster": -0.98}, {"member": "NMe₂", "note": "Its own record lists a doubt.", "r²SCAN+rVV10": -0.66, "HSE06-D3(BJ)": -0.68, "rev-vdW-DF2": -0.67, "RPBE": -0.46}], "agreement": {"margin": 0.03, "all methods but CCSD(T) on a cluster and RPBE and ωB97M-V on a cluster": {"on_each_member's_sign": {"agree": 5, "disagree": 0}, "on_each_pair's_order": {"agree": 10, "disagree": 0}}, "all methods": {"on_each_member's_sign": {"agree": 5, "disagree": 0}, "on_each_pair's_order": {"agree": 9, "disagree": 1}}, "HSE06-D3(BJ) against r²SCAN+rVV10": {"on_each_member's_sign": {"agree": 5, "disagree": 0}, "on_each_pair's_order": {"agree": 10, "disagree": 0}, "mean_difference": -0.03, "mean_absolute_difference_as_percent_of_the_mean_size": 2.7, "mean_absolute_difference_in_changes_between_members_as_percent_of_their_mean_size": 5.1}, "rev-vdW-DF2 against r²SCAN+rVV10": {"on_each_member's_sign": {"agree": 5, "disagree": 0}, "on_each_pair's_order": {"agree": 10, "disagree": 0}, "mean_difference": 0.036, "mean_absolute_difference_as_percent_of_the_mean_size": 3.6, "mean_absolute_difference_in_changes_between_members_as_percent_of_their_mean_size": 10.6}, "RPBE against r²SCAN+rVV10": {"on_each_member's_sign": {"agree": 5, "disagree": 0}, "on_each_pair's_order": {"agree": 9, "disagree": 1}, "mean_difference": 0.454, "mean_absolute_difference_as_percent_of_the_mean_size": 40.7, "mean_absolute_difference_in_changes_between_members_as_percent_of_their_mean_size": 37.3}, "CCSD(T) on a cluster against r²SCAN+rVV10": {"on_each_member's_sign": {"agree": 4, "disagree": 0}, "on_each_pair's_order": {"agree": 6, "disagree": 0}, "mean_difference": 0.025, "mean_absolute_difference_as_percent_of_the_mean_size": 3.3, "mean_absolute_difference_in_changes_between_members_as_percent_of_their_mean_size": 13.5}, "ωB97M-V on a cluster against r²SCAN+rVV10": {"on_each_member's_sign": {"agree": 4, "disagree": 0}, "on_each_pair's_order": {"agree": 6, "disagree": 0}, "mean_difference": 0.0275, "mean_absolute_difference_as_percent_of_the_mean_size": 2.2, "mean_absolute_difference_in_changes_between_members_as_percent_of_their_mean_size": 4.6}}}, {"quantity": "the reaction energy, in eV", "methods_and_checks": [{"for": ["Br", "Et", "H", "Me"], "about": "Plane-wave PAW DFT on slabs in VASP 6.6.1, with no zero-point terms. A learned potential proposed the structures, r²SCAN+rVV10 converged them, and any other method is a single point on those. This sort of step missed our check against measurements. Against 4 measured apparent activation energies, of silanes with silica's OH and of water with Al–CH₃, with zero-point terms added, r²SCAN+rVV10 was off by 0.27 eV on average (31% of their mean size), and too low in 2. On the same structures the error was 0.26 eV (30%) in HSE06-D3(BJ), 0.28 eV (33%) in rev-vdW-DF2, 0.48 eV (56%) in RPBE. Of 5 differences over 0.3 eV between those cases, r²SCAN+rVV10 had the right sign in 3, and was off by 0.45 eV (55%) on average. One reference was measured in supercritical CO₂, and one is our slope through two measured rates. No barrier of a metal precursor, or on a nitride, was checked. As a rough test of energies, one molecule's ligand exchanges in r²SCAN+rVV10 released this share of a whole cycle's measured heat, which includes the film's condensation: 72% for Al₂O₃. These checks, and any counts of repeated searches, are from calculations in our DFT code, another code. On our DFT code's structures for 81 cases, VASP's barriers and energies differed from that code's by a mean 0.016 eV in r²SCAN+rVV10 (1.4% of their mean size), by 0.009 eV or less in HSE06-D3(BJ) and RPBE (under 1%), and by 0.031 eV in rev-vdW-DF2 (3%). In the 38 quickest of 64 cases that were repeated whole, r²SCAN+rVV10's values differed by a median 0.013 eV (1%). But three of those searches ended with another path or site, and had values up to fourfold, or 1.5 eV, apart. RPBE has no dispersion term, so can put a state that dispersion binds, as it does a large adsorbed molecule, far too high. The methods' agreement is therefore also counted without it. A value “on a cluster” is a hybrid's on the slab, corrected to the named method on a cluster that is cut from it, and so isn't independent of that hybrid's."}, {"for": ["NMe₂"], "about": "Plane-wave PAW DFT on slabs in VASP 6.6.1, with no zero-point terms. A learned potential proposed the structures, r²SCAN+rVV10 converged them, and any other method is a single point on those. This sort of step missed our check against measurements. Against 4 measured apparent activation energies, of silanes with silica's OH and of water with Al–CH₃, with zero-point terms added, r²SCAN+rVV10 was off by 0.27 eV on average (31% of their mean size), and too low in 2. On the same structures the error was 0.26 eV (30%) in HSE06-D3(BJ), 0.28 eV (33%) in rev-vdW-DF2, 0.48 eV (56%) in RPBE. Of 5 differences over 0.3 eV between those cases, r²SCAN+rVV10 had the right sign in 3, and was off by 0.45 eV (55%) on average. One reference was measured in supercritical CO₂, and one is our slope through two measured rates. No barrier of a metal precursor, or on a nitride, was checked. As a rough test of energies, one molecule's ligand exchanges in r²SCAN+rVV10 released this share of a whole cycle's measured heat, which includes the film's condensation: 72% for Al₂O₃. These checks, and any counts of repeated searches, are from calculations in our DFT code, another code. On our DFT code's structures for 81 cases, VASP's barriers and energies differed from that code's by a mean 0.016 eV in r²SCAN+rVV10 (1.4% of their mean size), by 0.009 eV or less in HSE06-D3(BJ) and RPBE (under 1%), and by 0.031 eV in rev-vdW-DF2 (3%). In the 38 quickest of 64 cases that were repeated whole, r²SCAN+rVV10's values differed by a median 0.013 eV (1%). But three of those searches ended with another path or site, and had values up to fourfold, or 1.5 eV, apart. RPBE has no dispersion term, so can put a state that dispersion binds, as it does a large adsorbed molecule, far too high. The methods' agreement is therefore also counted without it."}], "members": [{"member": "Br", "r²SCAN+rVV10": -0.56, "CCSD(T) on a cluster": -0.54, "HSE06-D3(BJ)": -0.55, "rev-vdW-DF2": -0.54, "RPBE": -0.53, "ωB97M-V on a cluster": -0.56}, {"member": "Et", "r²SCAN+rVV10": -1.32, "HSE06-D3(BJ)": -1.3, "rev-vdW-DF2": -1.29, "RPBE": -1.35}, {"member": "H", "r²SCAN+rVV10": -1.36, "CCSD(T) on a cluster": -1.24, "HSE06-D3(BJ)": -1.3, "rev-vdW-DF2": -1.35, "RPBE": -1.08, "ωB97M-V on a cluster": -1.29}, {"member": "Me", "r²SCAN+rVV10": -1.41, "HSE06-D3(BJ)": -1.39, "rev-vdW-DF2": -1.38, "RPBE": -1.31}, {"member": "NMe₂", "note": "Its own record lists a doubt.", "r²SCAN+rVV10": -0.26, "HSE06-D3(BJ)": -0.28, "rev-vdW-DF2": -0.26, "RPBE": -0.68}], "agreement": {"margin": 0.03, "all methods but CCSD(T) on a cluster and RPBE and ωB97M-V on a cluster": {"on_each_member's_sign": {"agree": 5, "disagree": 0}, "on_each_pair's_order": {"agree": 8, "disagree": 0, "too_close_to_tell": 2}}, "all methods": {"on_each_member's_sign": {"agree": 5, "disagree": 0}, "on_each_pair's_order": {"agree": 6, "disagree": 3, "too_close_to_tell": 1}}, "HSE06-D3(BJ) against r²SCAN+rVV10": {"on_each_member's_sign": {"agree": 5, "disagree": 0}, "on_each_pair's_order": {"agree": 9, "disagree": 0, "too_close_to_tell": 1}, "mean_difference": 0.018, "mean_absolute_difference_as_percent_of_the_mean_size": 2.6, "mean_absolute_difference_in_changes_between_members_as_percent_of_their_mean_size": 5.5}, "rev-vdW-DF2 against r²SCAN+rVV10": {"on_each_member's_sign": {"agree": 5, "disagree": 0}, "on_each_pair's_order": {"agree": 9, "disagree": 0, "too_close_to_tell": 1}, "mean_difference": 0.018, "mean_absolute_difference_as_percent_of_the_mean_size": 1.8, "mean_absolute_difference_in_changes_between_members_as_percent_of_their_mean_size": 2.6}, "RPBE against r²SCAN+rVV10": {"on_each_member's_sign": {"agree": 5, "disagree": 0}, "on_each_pair's_order": {"agree": 7, "disagree": 3}, "mean_difference": -0.008, "mean_absolute_difference_as_percent_of_the_mean_size": 17.5, "mean_absolute_difference_in_changes_between_members_as_percent_of_their_mean_size": 49.4}, "CCSD(T) on a cluster against r²SCAN+rVV10": {"on_each_member's_sign": {"agree": 2, "disagree": 0}, "on_each_pair's_order": {"agree": 1, "disagree": 0}, "mean_difference": 0.07, "mean_absolute_difference_as_percent_of_the_mean_size": 7.3, "mean_absolute_difference_in_changes_between_members_as_percent_of_their_mean_size": 12.5}, "ωB97M-V on a cluster against r²SCAN+rVV10": {"on_each_member's_sign": {"agree": 2, "disagree": 0}, "on_each_pair's_order": {"agree": 1, "disagree": 0}, "mean_difference": 0.035, "mean_absolute_difference_as_percent_of_the_mean_size": 3.6, "mean_absolute_difference_in_changes_between_members_as_percent_of_their_mean_size": 8.8}}}]}